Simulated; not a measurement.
{"what": "The passage of one Zr atom through monolayer 1T-PtSe₂ with two Se vacancies, one in each face and as close as they can be.", "series": ["Metals through monolayer 1T-PtSe₂ with two Se vacancies, one in each face and as close as they can be (the metal changes)", "Zr through openings in monolayer 1T-PtSe₂ (the opening changes)", "Zr through sheets with two chalcogen vacancies, one in each face and as close as they can be (the sheet changes)"], "method": "Plane-wave PAW DFT in our DFT code, with a smooth cutoff about 570 eV, Gaussian smearing of 0.01 eV, a dipole correction and a search for lower electronic states at each minimum and top. Structures, and every value that names no other method, are from r²SCAN+rVV10 on Γ alone, at its own lattice constant. The values of HSE06+rVV10, rev-vdW-DF2, RPBE are single points at those structures, and not their own minima or saddles. HSE06's rVV10 has our DFT code's own fitted damping. RPBE has no dispersion. Each value under energies includes the change that r²SCAN+rVV10 gave on a Γ-centred 3×3 k-mesh. The periodic cell is neutral, with one guest, and the sheet free-standing, with no substrate, metal film or field. Energies are static, with no zero-point or thermal terms, and with collinear spin and no spin–orbit coupling.", "search": "The learned potential PET-MAD-S 1.6 proposed the structures: it dropped the atom on up to ten spots of each face (or of one, where they're alike) and put it at 16 random places in the sheet, all within 3.4 Å of the defect's middle, and relaxed 14 ways through, of which 3 had their minima relaxed in DFT. The minima and tops given here were then relaxed in r²SCAN+rVV10, with every atom free and the cell fixed, the tops by a climbing elastic band. The atom was also dropped into the widest channel in r²SCAN+rVV10 itself. The path is the lowest over all those hops, which may be joined through copies by symmetry. Hops that looked far lower than the highest weren't climbed. No search was made for a path on which one of the sheet's atoms goes on in the guest's place, so a lower route may exist. As the faces are alike, r²SCAN+rVV10 also climbed a band, with no proposal, from one or more of the stops on the paths found until then to the same stop turned over, so that the way out could be a copy of the way in. The landings and the path were chosen on the coarser k-mesh. In choosing the deepest minimum, one more within 0.15 eV of the lowest was also compared on the finer one.", "lab_check": "The barriers are unchecked, as we found no measured one for a metal's passage through a known opening. Against related measurements, mostly on supported sheets or bulk crystals, r²SCAN+rVV10 missed two of our marks. Taking a top under the free atom's energy plus 0.3 eV as passable, it gave 4 of 5 reported outcomes (3 of them inferred with DFT's help), but not the only one that was blocked, Au at bilayer silica. For K on graphene it gave a binding 46% (0.46 eV) stronger, and a height just over 7% lower, than those on graphite, against marks of 25% and 7%. It met our marks on 6 bond lengths in graphene's holes (1.2% off on average; 4 are EXAFS fits of N-doped carbon powders) and on adatoms' sites and magnetism (5 of 6 right, but not Co's site).", "known_errors": "The search can miss a lower path or minimum. A second one, with other random starts and twice the effort, moved 5 of 58 random cases' barriers by over 0.1 eV: one down by 0.4 eV (53%), and four up by 8 to 14%. Another learned potential led DFT to a barrier over 0.1 eV lower in 2 of 27 (by 4 to 5%), and to such a deeper minimum in 1 of 28 (by 7% of its binding). Cells about twice as large moved 10 barriers by 0.05 eV on average (1.5% of their mean, but 45% of the smallest), and their binding energies by up to 7%, though the cases that depend most on the k-mesh weren't among them. In 4 cases VASP, on the same structures, differed by up to 0.02 eV in the barrier (at most 8%) and up to 0.13 eV in the binding energy (29% of that one).", "definitions": "A minimum counts if the guest has pulled none of the sheet's atoms from its place and lies within 4.2 Å of the defect's axis, or else only where no other was found. A landing is the lowest such one that an atom dropped from that side relaxed into, which can lie within the sheet, or at which the proposed paths stopped at over 1.8 Å from the middle on that side, if the way from there has the same top. A barrier is the path's top over that landing, so it leaves out the energy to get away again afterwards. The binding energy is the free atom's and the empty sheet's, less that of the deepest minimum that counts, which needn't lie on the path. A height is over the sheet's middle plane, as that lies about the atom. The solid metal is hcp Zr.", "doubts": ["Some of these results are doubtful; see the notes after them."], "empty_sheet": {"cell": "Pt16Se30", "unstrained_lattice_constant_A": 3.684, "faces_are_alike": true, "widest_straight_channel_radius_to_the_nuclei_A": 2.01, "cell_moment_muB": {"r²SCAN+rVV10": 0.0, "HSE06+rVV10": 0.0, "rev-vdW-DF2": 0.0, "RPBE": 0.0}, "highest_filled_and_lowest_empty_level_from_the_upper_vacuum_eV": {"r²SCAN+rVV10": [-5.62, -4.86], "HSE06+rVV10": [-5.77, -4.76]}, "about": "This is the lowest form that was found from starts near the plain cut. One whose atoms have hopped to other sites could be lower.", "largest_move_as_the_opening_relaxed_A": 0.13}, "free_atom_moment_muB": {"r²SCAN+rVV10": 4.0, "HSE06+rVV10": 4.0, "rev-vdW-DF2": 2.0, "RPBE": 2.0}, "outcome": "A trap lies on the path, out of which the atom has to climb about 2.0 eV in r²SCAN+rVV10, more than the barrier from above. In its deepest minimum the guest has taken the site of one Pt, which it has pushed 2.0 Å away. That minimum still counts, as that atom keeps at least half of its bonds.", "energies": {"binding_energy_eV": {"r²SCAN+rVV10": 8.0, "HSE06+rVV10": 8.24, "rev-vdW-DF2": 8.13, "RPBE": 7.33}, "top_over_the_free_atom_eV": {"r²SCAN+rVV10": -7.5, "HSE06+rVV10": -7.78, "rev-vdW-DF2": -7.52, "RPBE": -6.54}, "top_over_the_deepest_minimum_eV": {"r²SCAN+rVV10": 0.5, "HSE06+rVV10": 0.46, "rev-vdW-DF2": 0.61, "RPBE": 0.79}, "deepest_minimum_over_the_solid_metal_eV": {"r²SCAN+rVV10": -2.05}, "top_over_the_solid_metal_eV": {"r²SCAN+rVV10": -1.54}}, "landing_from_above": {"height_A": 1.28, "nearest_neighbours_A": {"Pt": [2.5, 2.5, 2.51]}, "guest_hirshfeld_moment_muB": 0.0, "guest_bader_charge_e": 1.72, "largest_move_of_a_sheet_atom_A": 0.31, "cell_moment_muB": {"r²SCAN+rVV10": 0.0, "HSE06+rVV10": 0.0, "rev-vdW-DF2": 0.0, "RPBE": 0.0}, "highest_filled_and_lowest_empty_level_from_the_upper_vacuum_eV": {"r²SCAN+rVV10": [-5.31, -4.32], "HSE06+rVV10": [-5.56, -4.17]}}, "deepest_minimum": {"height_A": 0.24, "nearest_neighbours_A": {"Pt": [2.39, 2.99, 3.08], "Se": [2.68, 2.71, 2.98]}, "guest_hirshfeld_moment_muB": 0.0, "guest_bader_charge_e": 1.91, "sheet_bonds_opened": ["Pt–Se from 2.51 to 3.58 Å", "Pt–Se from 2.47 to 4.02 Å"], "largest_move_of_a_sheet_atom_A": 2.04, "cell_moment_muB": {"r²SCAN+rVV10": 0.0, "HSE06+rVV10": 0.0, "rev-vdW-DF2": 0.0, "RPBE": 0.0}, "highest_filled_and_lowest_empty_level_from_the_upper_vacuum_eV": {"r²SCAN+rVV10": [-5.6, -4.87], "HSE06+rVV10": [-5.81, -4.8]}}, "top_of_the_path": {"height_A": 1.3, "nearest_neighbours_A": {"Pt": [2.44, 2.51, 2.59], "Se": [3.11, 3.14]}, "guest_hirshfeld_moment_muB": 0.0, "guest_bader_charge_e": 1.79, "sheet_bonds_opened": ["Pt–Se from 2.51 to 3.10 Å"], "largest_move_of_a_sheet_atom_A": 0.51, "cell_moment_muB": {"r²SCAN+rVV10": 0.0, "HSE06+rVV10": 0.0, "rev-vdW-DF2": 0.0, "RPBE": 0.0}, "highest_filled_and_lowest_empty_level_from_the_upper_vacuum_eV": {"r²SCAN+rVV10": [-5.25, -4.67], "HSE06+rVV10": [-5.53, -4.57]}, "energy_of_bending_the_sheet_alone_eV": 1.52}, "lower_minimum_with_an_atom_of_the_sheet_out_of_its_place": {"under_the_deepest_that_counts_eV": 1.44, "height_A": 0.02, "from_the_axis_A": 2.18, "nearest_neighbours_A": {"Pt": [2.53], "Se": [2.56, 2.66, 2.67, 2.69]}, "sheet_bonds_opened": ["Pt–Se from 2.51 to 5.16 Å", "Pt–Se from 2.51 to 3.84 Å", "Pt–Se from 2.47 to 3.62 Å", "Pt–Se from 2.47 to 3.52 Å"], "sheet_bonds_made": ["Pt–Pt from 3.42 to 2.57 Å", "Pt–Pt from 3.58 to 2.57 Å"]}, "path": {"about": "From above to below, in r²SCAN+rVV10, without the finer mesh. Energies count from the landing from above, and the images' include the smearing's entropy.", "steps": [{"minimum_eV": 0.0, "height_A": 1.28, "nearest_neighbours_A": {"Pt": [2.5, 2.5, 2.51]}}, {"hop": "climbed", "top_eV": 0.45, "images_height_A": [1.28, 1.3, 1.18, 0.94, 0.71], "images_eV": [0.0, 0.45, 0.13, 0.07, 0.04], "images_cell_moment_muB": [0.0, 0.0, 0.0, 0.0, 0.0]}, {"minimum_eV": 0.04, "height_A": 0.71, "nearest_neighbours_A": {"Pt": [2.44, 2.68, 3.11], "Se": [2.55, 2.67, 3.15]}}, {"hop": "climbed", "top_eV": "at one of its ends", "images_height_A": [0.71, 0.75, 0.6, 0.36, 0.16, 0.02], "images_eV": [0.04, -0.2, -0.88, -1.29, -1.44, -1.51], "images_cell_moment_muB": [0.0, 0.0, 0.0, 0.0, 0.0, 0.0]}, {"minimum_eV": -1.51, "height_A": 0.02, "nearest_neighbours_A": {"Pt": [2.53], "Se": [2.56, 2.66, 2.67, 2.69]}}, {"hop": "climbed", "top_eV": -0.55, "images_height_A": [0.02, 0.19, 0.29, 0.28, 0.34, 0.29, 0.09, -0.04, -0.02], "images_eV": [-1.51, -1.39, -0.84, -0.85, -0.96, -0.89, -0.55, -1.3, -1.51], "images_cell_moment_muB": [0, 0, 0, 0, 0, 0, 0, 0, 0], "its_dips_relaxed": [{"minimum_eV": -0.96, "height_A": 0.35, "nearest_neighbours_A": {"Pt": [2.42, 3.12, 3.15], "Se": [2.54, 2.57, 2.58, 3.12]}}]}, {"minimum_eV": -1.51, "height_A": -0.02, "nearest_neighbours_A": {"Pt": [2.53], "Se": [2.56, 2.66, 2.67, 2.69]}}, {"hop": "a copy of another by symmetry", "top_eV": "at one of its ends", "images_height_A": [-0.02, -0.16, -0.36, -0.6, -0.75, -0.71], "images_eV": [-1.51, -1.44, -1.29, -0.88, -0.2, 0.04], "images_cell_moment_muB": [0.0, 0.0, 0.0, 0.0, 0.0, 0.0]}, {"minimum_eV": 0.04, "height_A": -0.71, "nearest_neighbours_A": {"Pt": [2.44, 2.68, 3.11], "Se": [2.55, 2.67, 3.15]}}, {"hop": "a copy of another by symmetry", "top_eV": 0.45, "images_height_A": [-0.71, -0.94, -1.18, -1.3, -1.28], "images_eV": [0.04, 0.07, 0.13, 0.45, 0.0], "images_cell_moment_muB": [0.0, 0.0, 0.0, 0.0, 0.0]}, {"minimum_eV": 0.0, "height_A": -1.28, "nearest_neighbours_A": {"Pt": [2.5, 2.5, 2.51]}}], "crosses_this_far_from_the_axis_A": 2.2, "higher_paths_tops_eV": [1.11, 1.11, 1.16]}, "structures": {"about": "Cartesian positions in Å, from r²SCAN+rVV10, of the guest and of 24 of the sheet's atoms about its way.", "cell": [[14.737, 0.0, 0.0], [-7.368, 12.763, 0.0], [0.0, 0.0, 17.0]], "empty": ["Pt -0.85 1.48 0.00", "Pt -2.74 4.75 0.00", "Se -0.89 3.64 1.27", "Se -2.71 2.59 -1.27", "Pt 2.74 -4.75 0.00", "Pt 0.85 -1.48 0.00", "Se 2.71 -2.59 1.27", "Se 0.89 -3.64 -1.27", "Pt 2.72 1.57 -0.09", "Se 4.52 0.53 1.29", "Se 2.66 -0.51 -1.37", "Pt 0.90 4.73 -0.05", "Se 2.72 3.66 1.29", "Se 0.89 2.56 -1.37", "Pt 4.55 -1.58 -0.05", "Se 4.58 -3.72 -1.37", "Se 4.64 2.68 -1.32", "Pt -4.55 1.58 0.05", "Se -2.66 0.51 1.37", "Se -4.52 -0.53 -1.29", "Pt -0.90 -4.73 0.05", "Pt -2.72 -1.57 0.09", "Se -0.89 -2.56 1.37", "Se -2.72 -3.66 -1.29"], "landing_from_above": ["Zr 0.99 0.57 1.26", "Pt -0.95 1.54 0.02", "Pt -2.76 4.78 0.02", "Se -0.91 3.69 1.30", "Se -2.94 2.73 -1.42", "Pt 2.75 -4.78 0.02", "Pt 0.86 -1.59 0.01", "Se 2.75 -2.63 1.30", "Se 0.89 -3.91 -1.42", "Pt 2.80 1.62 -0.13", "Se 4.54 0.53 1.30", "Se 2.67 -0.54 -1.36", "Pt 0.91 4.75 -0.04", "Se 2.73 3.67 1.30", "Se 0.86 2.58 -1.36", "Pt 4.57 -1.59 -0.04", "Se 4.59 -3.73 -1.35", "Se 4.84 2.79 -1.46", "Pt -4.60 1.59 0.06", "Se -2.72 0.53 1.39", "Se -4.53 -0.52 -1.28", "Pt -0.92 -4.78 0.06", "Pt -2.73 -1.58 0.10", "Se -0.90 -2.61 1.39", "Se -2.72 -3.66 -1.28"], "deepest_minimum": ["Zr 0.89 -0.94 0.20", "Pt -0.82 1.52 0.13", "Pt -2.76 4.77 0.09", "Se -0.88 3.76 1.43", "Se -2.74 2.60 -1.18", "Pt 2.71 -4.78 -0.03", "Pt 1.35 -1.93 -1.92", "Se 2.71 -2.59 1.33", "Se 0.82 -4.22 -1.65", "Pt 2.63 1.60 -0.04", "Se 4.48 0.54 1.33", "Se 3.04 -0.22 -1.72", "Pt 0.88 4.78 0.02", "Se 2.66 3.64 1.37", "Se 0.82 2.64 -1.31", "Pt 4.55 -1.54 -0.07", "Se 4.56 -3.70 -1.35", "Se 4.64 2.72 -1.26", "Pt -4.56 1.59 0.16", "Se -2.64 0.53 1.46", "Se -4.53 -0.51 -1.18", "Pt -0.94 -4.78 0.03", "Pt -2.72 -1.54 0.14", "Se -0.85 -2.61 1.37", "Se -2.74 -3.63 -1.26"], "top_of_the_path": ["Zr 1.29 0.20 1.22", "Pt -0.78 1.38 0.20", "Pt -2.74 4.77 0.08", "Se -0.90 3.61 1.33", "Se -2.86 2.70 -1.35", "Pt 2.73 -4.74 0.06", "Pt 0.56 -1.45 -0.42", "Se 2.80 -2.54 1.42", "Se 0.92 -3.86 -1.42", "Pt 2.85 1.63 -0.14", "Se 4.57 0.53 1.30", "Se 2.68 -0.49 -1.48", "Pt 0.90 4.73 0.01", "Se 2.78 3.67 1.30", "Se 0.86 2.54 -1.27", "Pt 4.54 -1.56 -0.06", "Se 4.56 -3.72 -1.32", "Se 4.87 2.82 -1.47", "Pt -4.56 1.58 0.10", "Se -2.71 0.45 1.42", "Se -4.56 -0.51 -1.29", "Pt -0.92 -4.79 0.00", "Pt -2.78 -1.62 0.06", "Se -0.87 -2.57 1.21", "Se -2.75 -3.70 -1.33"]}, "notes_on_the_results": {"doubts": ["The finer k-mesh moved r²SCAN+rVV10's barrier from 0.45 to 0.24 eV, so it probably depends on the cell's size too.", "Another drop relaxed straight into the path's minimum at 0.71 Å, which in r²SCAN+rVV10 is 0.04 eV over the landing on Γ but 0.23 eV under it on the finer k-mesh. From there no barrier into the trap was found, so the one given holds only for an atom that stops at 1.28 Å."]}, "run_times": ["relaxation with r²SCAN+rVV10 in our DFT code (3 atoms): 9 s on 8 vCPUs (AMD EPYC).", "starting structures, relaxed by the learned potential PET-MAD-S 1.6 (46 atoms): 24 s on 4 vCPUs (AMD EPYC).", "r²SCAN+rVV10 relaxations in our DFT code, with searches for lower electronic states, 25 runs (46 to 47 atoms): 107 to 673 s each on 16 vCPUs (AMD EPYC, Intel Xeon).", "a search for resting places and paths, by the learned potential PET-MAD-S 1.6 (47 atoms): 1,043 s on 8 vCPUs (AMD EPYC).", "r²SCAN+rVV10 climbing elastic band in our DFT code, with a search for lower electronic states at its top, 9 runs (47 atoms): 519 to 5,655 s each on 16 vCPUs (AMD EPYC, AMD EPYC 9755, Intel Xeon).", "single points in our DFT code, with searches for lower electronic states, by r²SCAN+rVV10, rev-vdW-DF2, RPBE, 6 runs (1 to 47 atoms): 162 to 1,677 s each on 16 vCPUs (AMD EPYC, Intel Xeon, Intel Xeon 6975P-C).", "HSE06+rVV10 single point in our DFT code, started from r²SCAN+rVV10's, with searches for lower electronic states, 3 runs (47 atoms): 37 to 92 s each on one H100.", "single points in our DFT code, with searches for lower electronic states, by r²SCAN+rVV10 (46 atoms): 214 s on 16 vCPUs (AMD EPYC).", "HSE06+rVV10 single point in our DFT code, started from r²SCAN+rVV10's, with searches for lower electronic states, 2 runs (1 to 46 atoms): 23 to 36 s each on one H200.", "r²SCAN+rVV10 single points of the free atom in our DFT code, from 2 starts of its spin, with searches for lower electronic states (1 atoms): 319 s on 8 vCPUs (Intel Xeon).", "rev-vdW-DF2 single points of the free atom in our DFT code, from 2 starts of its spin, with searches for lower electronic states (1 atoms): 199 s on 8 vCPUs (AMD EPYC).", "RPBE single points of the free atom in our DFT code, from 2 starts of its spin, with searches for lower electronic states (1 atoms): 49 s on 8 vCPUs (AMD EPYC).", "HSE06+rVV10 single points of the free atom in our DFT code, from 2 starts of its spin, with searches for lower electronic states (1 atoms): 359 s on 8 vCPUs (AMD EPYC).", "r²SCAN+rVV10 relaxation of the solid metal in our DFT code (2 atoms): 12 s on 8 vCPUs (AMD EPYC)."]}